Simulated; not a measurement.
{"formula": "CaSnO2S", "space_group": "P4mm", "property": "phonon spectrum", "method": {"name": "harmonic phonons by finite displacements in r²SCAN", "program": "The DFT code for the forces and phonopy 4.13 for the interpolation, with our own scripts for the force constants and sums", "known_error": "In our tests of r²SCAN on insulators without moments, the highest optical frequency at Γ, without any longitudinal shift, was typically 1.3% from the measured one (91 crystals) and the entropy at 298 K 1.2% (62), with nine in ten within about 6 and 4%, but one soft polar mode was 30% too low."}, "notes": ["The force constants are from frozen waves at 10 distinct wavevectors, on a superlattice that is at least 15 Å across.", "The LO–TO splitting is from Born charges and ε∞ found by perturbation theory with r²SCAN.", "The optical frequencies at Γ are without the shift of the longitudinal modes.", "The sums over the modes are given whether or not the crystal survives to each temperature, and leave out anharmonicity and thermal expansion.", "An instability between the calculated wavevectors could be missed, as could a weak one to a uniform strain.", "The Debye temperature is that of a Debye spectrum with the same mean frequency, and can lie far from the usual one, which rests on the sound waves.", "The dispersion's lines are in the reciprocal axes of the conventional cell, and run from Γ up to the wave that doubles the primitive cell. A point with * is interpolated, which is least sure for the lowest branches, and can make a real mode imaginary. At ζ = 0 the longitudinal modes have their shift for that direction.", "The values leave out spin–orbit coupling.", "The remaining notes are on the crystal's structure and ground state.", "The gap in r²SCAN is typically 20 to 30% too narrow, by our tests."], "structure": {"cell": {"a": 3.842, "c": 5.791}, "sites": [["Ca", "1a", 0, 0, 0], ["Sn", "1b", 0.5, 0.5, 0.3708], ["O", "2c", 0.5, 0, 0.2438], ["S", "1b", 0.5, 0.5, 0.7784]], "relaxed_in": "r²SCAN", "starting_structure": "a calculated one from the Open Quantum Materials Database"}, "values": {"has_imaginary_modes": false, "highest_frequency_cm-1": 728, "optical_frequencies_at_gamma_cm-1": [131, 131, 203, 203, 249, 298, 334, 334, 358, 423, 610, 610], "highest_longitudinal_frequency_at_gamma_cm-1": 680, "frequencies_at_zone_boundary_cm-1": {"Z": [53, 53, 120, 120, 124, 206, 206, 225, 304, 334, 334, 411, 511, 613, 613], "R": [103, 119, 123, 136, 182, 202, 260, 262, 354, 357, 368, 402, 417, 610, 643], "X": [108, 115, 136, 145, 182, 202, 254, 257, 341, 362, 368, 386, 415, 606, 674], "A": [144, 168, 168, 178, 178, 185, 193, 290, 290, 347, 347, 375, 383, 486, 712], "M": [148, 156, 156, 185, 189, 215, 215, 272, 272, 352, 352, 371, 385, 489, 728]}, "dispersion_cm-1": {"(ζ, 0, 0)": {"ζ = 0": [0, 0, 0, 131, 138, 203, 210, 249, 298, 334, 358, 421, 423, 610, 680], "ζ = 1/8*": [30, 45, 67, 132, 155, 201, 217, 244, 303, 338, 358, 419, 422, 609, 679], "ζ = 1/4*": [62, 81, 123, 134, 184, 195, 228, 242, 318, 350, 357, 410, 421, 608, 676], "ζ = 3/8*": [92, 106, 136, 149, 187, 196, 241, 254, 335, 357, 363, 396, 417, 607, 674], "ζ = 1/2": [108, 115, 136, 145, 182, 202, 254, 257, 341, 362, 368, 386, 415, 606, 674]}, "(ζ, ζ, 0)": {"ζ = 0": [0, 0, 0, 131, 138, 203, 210, 249, 298, 334, 358, 421, 423, 610, 680], "ζ = 1/8*": [44, 48, 98, 148, 157, 211, 218, 239, 307, 324, 358, 416, 432, 590, 692], "ζ = 1/4": [92, 97, 151, 179, 184, 216, 235, 244, 288, 327, 356, 398, 454, 531, 710], "ζ = 3/8*": [132, 136, 160, 188, 197, 212, 237, 261, 267, 345, 353, 379, 441, 478, 723], "ζ = 1/2": [148, 156, 156, 185, 189, 215, 215, 272, 272, 352, 352, 371, 385, 489, 728]}, "(0, 0, ζ)": {"ζ = 0": [0, 0, 0, 131, 131, 203, 203, 261, 298, 334, 334, 409, 507, 610, 610], "ζ = 1/8*": [19, 19, 43, 129, 129, 203, 203, 256, 299, 334, 334, 410, 507, 610, 610], "ζ = 1/4*": [36, 36, 82, 126, 126, 204, 204, 245, 301, 334, 334, 411, 508, 611, 611], "ζ = 3/8*": [48, 48, 112, 122, 122, 205, 205, 231, 303, 334, 334, 411, 510, 613, 613], "ζ = 1/2": [53, 53, 120, 120, 124, 206, 206, 225, 304, 334, 334, 411, 511, 613, 613]}}, "density_of_states": {"bin_width_cm-1": 40, "percent_of_modes": [0, 2, 8, 15, 10, 10, 10, 4, 12, 7, 5, 5, 2, 1, 2, 2, 2, 4, 0]}, "mean_frequency_cm-1": 297, "mean_frequency_by_element_cm-1": {"Ca": 213, "Sn": 193, "O": 427, "S": 227}, "debye_temperature_of_the_mean_frequency_K": 570, "widest_gap_cm-1": 0, "zero_point_energy_meV_per_atom": 55.3, "vibrational_free_energy_meV_per_atom": {"50 K": 55, "100 K": 53, "200 K": 43, "298 K": 24, "600 K": -73, "1000 K": -259}, "vibrational_entropy_J_per_K_mol_atoms": {"50 K": 1.3, "100 K": 5.5, "200 K": 14.8, "298 K": 22.4, "600 K": 38.1, "1000 K": 50.4}, "isochoric_heat_capacity_J_per_K_mol_atoms": {"50 K": 3.2, "100 K": 9.5, "200 K": 17.2, "298 K": 20.6, "600 K": 23.7, "1000 K": 24.5}, "isochoric_specific_heat_at_298_K_J_per_g_K": 0.462, "mean_on_site_force_constant_N_per_m": {"Ca": 118, "Sn": 356, "O": 195, "S": 118}, "rms_displacement_along_one_axis_at_298_K_Å": {"Ca": 0.083, "Sn": 0.066, "O": 0.082, "S": 0.093}, "rms_displacement_along_one_axis_at_0_K_Å": {"Ca": 0.048, "Sn": 0.032, "O": 0.055, "S": 0.053}, "rms_displacement_by_axis_at_298_K_Å": {"Ca": {"c": 0.088, "perpendicular to c": 0.08}, "Sn": {"c": 0.071, "perpendicular to c": 0.063}, "O": {"c": 0.094, "perpendicular to c": 0.076}, "S": {"c": 0.075, "perpendicular to c": 0.101}}}, "ground_state": {"method": "r²SCAN", "program": "dft", "energy_above_hull_meV_per_atom": 22, "magnetic_order": "none"}, "notes_on_the_results": {"notes": ["The zone's boundary is listed only where a wave doubles the cell. The softest mode there has 60% of its kinetic energy on Sn, 19% on Ca and 15% on O, and moves the atoms mostly perpendicular to c.", "The spectrum has no gap wider than 6 cm⁻¹."]}, "run_times": {"this_property": ["r²SCAN single point, 29 runs: from 10 s (5 atoms, 256 k-points) to 25 s (10 atoms, 128 k-points) on 4 vCPUs (AMD EPYC), summing to 9.5 min.", "r²SCAN single point, 28 runs (20 atoms, 64 k-points): 8 to 22 s each on 16 vCPUs (AMD EPYC), summing to 6.8 min.", "r²SCAN DFPT permittivity and Born charges with their ground state (5 atoms, 256 k-points, further k-points of its own for the field's response): 33 s on 4 vCPUs (AMD EPYC).", "phonopy, phonon spectrum and thermal properties from given force constants (5 atoms): 2 s on 4 vCPUs (AMD EPYC).", "phonopy, phonon density of states from given force constants (5 atoms): 2 s on 4 vCPUs (AMD EPYC).", "phonopy, phonon dispersion from given force constants (5 atoms): 2 s on 4 vCPUs (AMD EPYC).", "Together these used 2.5 vCPU-hours."]}}